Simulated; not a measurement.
{"what": "Modifying a surface, as before an etch: added Cl, on bare InP(110)", "coverage": "16 Cl atoms in the cell, which is 10.9 per nm², or 8/3 for each (1×1) cell of the unreconstructed face", "series": "The coverage changes, through 2, 4, 6, 8, 12, 16, 18 and 24 in the cell.", "method": "Plane-wave PAW DFT in our DFT code, with a smooth cutoff centred on 570 eV, a Γ-centred 3×3 mesh, a dipole correction, and Gaussian smearing of 0.02 eV, extrapolated to zero. Slabs and gases were relaxed in r²SCAN+rVV10. RPBE, rev-vdW-DF2 and HSE06 are single points on the r²SCAN+rVV10 structures and lattice, and of those only rev-vdW-DF2 has dispersion. The cell keeps the untreated lattice, so a modified layer can be strained. Energies have no zero-point, thermal or spin–orbit terms, and none is a barrier. Each slab's energy had a search for lower electronic states, spin-polarised ones included (a lighter one in HSE06). Each gas is the lowest of a few shapes, in each functional's own lowest spin, which needn't be the measured ground state.", "starting_surface": "In₃₀P₃₀, over 147.0 Å². The slab was cut from the bulk crystal, with 5 atomic layers and a bare, relaxed back. The lowest 2 are held.", "search": "Basin hopping with short anneals, on the learned potentials PET-MAD-XS and PET-MAD-S (1.6), which have no spin, tried 14,454 structures, with the added atoms on the surface, in its bonds and beneath it. From the lowest, 200 more were tried on another learned potential. In at least one round the lowest there didn't count, as part of its layer had come off or stood too high. The lowest structures on like materials, at a lower coverage (repeated at other sites), at a neighbouring coverage (after a further search) and with other added elements were also tried here, first on a learned potential. The structure shown was missed by this coverage's own search, and found by a further search from a neighbouring coverage's lowest. The surface's own atoms could move, but none was added or lost. A structure didn't count if a molecule had come off, if two like added atoms had bonded, if one lay among the held atoms, or if it stood over 6 Å above the starting top. DFT calculated 28 of them and relaxed 24, with PET-MAD-S choosing the optimiser's steps. The lowest in this cell needn't be the real surface's form, nor one that it can reach.", "known_errors": "This kind's check against measurements passed for structures, and missed for energies and levels. In r²SCAN+rVV10, 25 bond lengths of adatoms on metals, Si and Ge were off by a mean 1.3% (0.03 Å), and the commonest site was right in all 30 layers, though for I on Ni(100) the lowest structure was a rebuilt one, and not the measured overlayer. It overbound H, O, Cl and I on metals by a mean 12% of the bond to the free atom (0.41 eV in 14 cases, against a mark of 8%), and by 28% in the four with a halogen. On those 14, rev-vdW-DF2 erred by 12% and RPBE by 5%. They take the lowest calculated coverage, which can be below the measured one. In r²SCAN+rVV10, eight changes of a work function, ionisation energy or electron affinity were off by a mean 38% (0.51 eV, against a mark of 25%), and 11 of 12 measured signs were right. The largest error was 87% (2.6 eV), for O on diamond, where the search found a rebuilt layer that the real surface needn't have. No binding energy was checked on a semiconductor. Against nine measured enthalpies of reactions among main-group gases, the bare electronic energies were off by a mean 2% (0.16 eV) in r²SCAN+rVV10, 8% in RPBE, 5% in rev-vdW-DF2 and 2% in HSE06. Against four of tungsten's fluorides, which also lack spin–orbit coupling, r²SCAN+rVV10 overbound by a mean 7% (0.9 eV). Removal energies haven't been checked against measurements, and aren't etch rates. They can jump by several eV between coverages, with how well the hole heals. Of about 1,600 whose remaining atoms another calculation also reached, a fifth were over 10% lower with the rest in its lowest known form. RPBE's removal energies can be far below the others'. In one test each on Si, TiN and HfO₂, relaxing the slabs in RPBE at its own volume raised them by 1, 5 and 19% (up to 0.65 eV), which closed under a fifth of that difference. A second search, twice as hard and from another seed, ended over 0.05 eV a cell above or below the first in 3 of 78 plain overlayers, and in 33 of 76 rebuilt layers. Those 33 differed by a median 3% of the mean reaction energy (0.04 eV), and four by over 10%. On the same structures and one k-point, VASP differed from our DFT code by a mean 0.7% in both 173 reaction energies (0.01 eV) and 100 removal energies (0.03 eV). Lower structures can still have been missed. A rebuilt layer's shift of levels depends on the structure that its search ended in, which all the methods share. In 76 such layers a second search moved it by a mean 22% (0.24 eV) in r²SCAN+rVV10, and by up to 2 eV, with a change of sign. It moved 78 plain overlayers' shifts by a mean 4%, and seven of those by 0.05 to 0.5 eV.", "lowest_structure_in_r²SCAN+rVV10": "Back bonds broken in the cell: 14. Added atoms that lie beneath a neighbour: 5. Atoms other than H, N, O, S and halogens that lie over 1.2 Å from the starting places that they best match: 2 In (up to 7.8 Å; 2 lifted by over 1.5 Å, and at most 4.5) and 4 P (up to 6.3 Å). New bonds among the surface's own atoms: 7 P–P.", "reaction_energies_eV (negative is downhill)": [{"reaction": "1/2 Cl₂(g) → Cl(surface)", "mean_from_the_starting_surface": {"r²SCAN+rVV10": -1.77, "RPBE": -1.32, "rev-vdW-DF2": -1.6, "HSE06": -1.52}, "methods_on_its_sign": "they agree", "mean_from_12_to_16_in_the_cell": {"r²SCAN+rVV10": -1.56, "RPBE": -1.04, "rev-vdW-DF2": -1.41, "HSE06": -1.25}}, {"reaction": "Cl(g) → Cl(surface)", "mean_from_the_starting_surface": {"r²SCAN+rVV10": -3.08, "RPBE": -2.62, "rev-vdW-DF2": -3.01, "HSE06": -2.83}, "methods_on_its_sign": "they agree"}, {"reaction": "HCl(g) → Cl(surface) + 1/2 H₂(g)", "mean_from_the_starting_surface": {"r²SCAN+rVV10": -0.81, "RPBE": -0.42, "rev-vdW-DF2": -0.74, "HSE06": -0.54}, "methods_on_its_sign": "they agree"}], "taking_off_an_atom": {"about": "The energy to take one atom of the surface into the gas, alone or with ligands from within 5 Å. PET-MAD-S ranked up to 12 unlike atoms that have enough within that reach, mostly with only their own and the nearest others, and DFT relaxed what the easiest of those left behind. That had no further search, so each value is an upper bound on its reaction's energy in this cell. A lone atom was taken from a modified site. Bonds and moves are net changes, since a like atom can drop into the hole. Only these products were tried.", "from_this_surface": [{"leaves_as": "InCl₂(g)", "its_unpaired_electrons_in_r²SCAN+rVV10": 1, "energy_eV": {"r²SCAN+rVV10": 2.87, "RPBE": 2.01, "rev-vdW-DF2": 2.64, "HSE06": 2.51}, "methods_on_the_sign": "they agree", "bonds_cut": {"In–Cl": 2}, "net_bonds_gained_by_the_rest": {"In–Cl": -1}, "its_ligands": "It had 2 of its 2 ligands already.", "atoms_tried": 4, "largest_move_of_the_rest_Å": 0.58}, {"leaves_as": "InCl₃(g)", "its_unpaired_electrons_in_r²SCAN+rVV10": 0, "energy_eV": {"r²SCAN+rVV10": 1.26, "RPBE": 0.05, "rev-vdW-DF2": 1.07, "HSE06": 0.5}, "methods_on_the_sign": "they agree", "bonds_cut": {"In–Cl": 2}, "its_ligands": "It had 3 of its 3 ligands already.", "atoms_tried": 4, "largest_move_of_the_rest_Å": 0.64}, {"leaves_as": "PCl₃(g)", "its_unpaired_electrons_in_r²SCAN+rVV10": 0, "energy_eV": {"r²SCAN+rVV10": 2.03, "RPBE": 0.46, "rev-vdW-DF2": 1.56, "HSE06": 1.25}, "methods_on_the_sign": "they agree", "bonds_cut": {"In–P": 1, "P–P": 1, "In–Cl": 3}, "net_bonds_gained_by_the_rest": {"In–P": 1, "In–Cl": -1, "In–In": 1}, "its_ligands": "It had 1 of its 3 ligands, and took 2 from other atoms.", "atoms_tried": 4, "largest_move_of_the_rest_Å": 3.92}], "from_the_starting_surface": [{"leaves_as": "In(g)", "its_unpaired_electrons_in_r²SCAN+rVV10": 1, "energy_eV": {"r²SCAN+rVV10": 5.54, "RPBE": 4.17, "rev-vdW-DF2": 4.62, "HSE06": 5.3}, "methods_on_the_sign": "they agree", "bonds_cut": {"In–P": 3}, "net_bonds_gained_by_the_rest": {"P–P": 2, "In–P": -2}, "atoms_tried": 2, "largest_move_of_the_rest_Å": 1.55, "with_the_rest_in_its_lowest_known_form": {"about": "Another calculation reached a lower structure of the remaining atoms, by taking InO off the surface with added O (1 in the cell). Getting there from this one may take several hops, which weren't calculated.", "energy_eV": {"r²SCAN+rVV10": 5.02, "RPBE": 3.9, "rev-vdW-DF2": 4.41, "HSE06": 4.75}}}]}, "the_modified_layer": {"about": "All in r²SCAN+rVV10, as means over each group. For the surface's own atoms, two numbers are the values before and after the modification. Bonds are judged by distance. A back bond joins two of the starting surface's atoms, other than H and terminal groups, and counts as broken once it's 25% longer or another atom has gone into it. ICOHP (more negative for a stronger covalent bond, and not a bond energy) and the bond order ICOBI come from our DFT code's own, still provisional projection, and compare only between bonds of the same elements. Bader's charges are left out where their basins are in doubt. Löwdin's depend on the projection, and show only trends.", "added_atoms": [{"atoms": "6 Cl, bonded to 1 In", "height_over_those_Å": 1.1, "Bader_charge_e": -0.57, "Löwdin_charge_e": -0.29, "Cl–In": {"length_Å": 2.33, "range_Å": [2.29, 2.39], "ICOHP_eV": -5.75, "ICOBI": 0.86}}, {"atoms": "5 Cl, bonded to 2 In, with at least one of those over 0.6 Å above it", "height_over_those_Å": 0.36, "Bader_charge_e": -0.61, "Löwdin_charge_e": -0.23, "Cl–In": {"length_Å": 2.557, "range_Å": [2.46, 2.72], "ICOHP_eV": -3.48, "ICOBI": 0.49}}, {"atoms": "4 Cl, bonded to 2 In", "height_over_those_Å": 0.82, "Bader_charge_e": -0.62, "Löwdin_charge_e": -0.23, "Cl–In": {"length_Å": 2.58, "range_Å": [2.48, 2.68], "ICOHP_eV": -3.4, "ICOBI": 0.48}}, {"atoms": "1 Cl, bonded to 1 P", "height_over_those_Å": 2.0, "Bader_charge_e": -0.54, "Löwdin_charge_e": -0.11, "Cl–P": {"length_Å": 2.06, "ICOHP_eV": -6.42, "ICOBI": 0.92}}], "lowest_and_highest_added_atom_over_the_starting_top_Å": [-0.76, 5.19], "mean_distance_to_the_nearest_like_added_atom_Å": {"Cl": 3.52}, "the_surface's_atoms": [{"atoms": "4 In, bonded to 1 Cl of the added atoms", "rise_Å": -0.21, "Bader_charge_e": [0.93, 1.1], "change_of_Löwdin_charge_e": 0.14, "back_bonds_an_atom": {"before": 4.0, "kept": 3.0, "broken": 1.0}, "kept_back_bonds": {"to": "P", "length_Å": [2.563, 2.535], "ICOHP_eV": [-4.35, -4.56], "ICOBI": [0.75, 0.794]}}, {"atoms": "1 In, bonded to 2 Cl of the added atoms", "rise_Å": 0.72, "Bader_charge_e": [0.87, 1.27], "change_of_Löwdin_charge_e": 0.11, "back_bonds_an_atom": {"before": 3.0, "kept": 2.0, "broken": 1.0}, "kept_back_bonds": {"to": "P", "length_Å": [2.514, 2.559], "ICOHP_eV": [-4.81, -4.36], "ICOBI": [0.883, 0.758]}}, {"atoms": "2 In, bonded to 3 Cl of the added atoms", "rise_Å": 0.71, "Bader_charge_e": [0.87, 1.37], "change_of_Löwdin_charge_e": 0.11, "back_bonds_an_atom": {"before": 3.0, "kept": 2.5, "broken": 0.5}, "kept_back_bonds": {"to": "P", "length_Å": [2.513, 2.627], "ICOHP_eV": [-4.86, -3.85], "ICOBI": [0.9, 0.637]}}, {"atoms": "1 In, bonded to 4 Cl of the added atoms", "rise_Å": 0.45, "Bader_charge_e": [0.87, 1.46], "change_of_Löwdin_charge_e": 0.24, "back_bonds_an_atom": {"before": 3.0, "kept": 1.0, "broken": 2.0}, "kept_back_bonds": {"to": "P", "length_Å": [2.519, 2.495], "ICOHP_eV": [-4.54, -4.94], "ICOBI": [0.799, 0.863]}}, {"atoms": "2 lifted In, bonded to 4 Cl of the added atoms", "rise_Å": 4.17, "Bader_charge_e": [0.87, 1.66], "change_of_Löwdin_charge_e": 0.47, "back_bonds_an_atom": {"before": 3.0, "kept": 0.0, "broken": 3.0}}, {"atoms": "1 P, bonded to 1 Cl of the added atoms", "rise_Å": 0.83, "Bader_charge_e": [-0.82, 0.36], "change_of_Löwdin_charge_e": 0.54, "back_bonds_an_atom": {"before": 3.0, "kept": 1.0, "broken": 2.0, "new": {"P": 1.0}}, "kept_back_bonds": {"to": "In", "length_Å": [2.509, 2.558], "ICOHP_eV": [-5.07, -4.4], "ICOBI": [0.967, 0.797]}}], "broken_back_bonds_in_the_cell": 14}, "levels_eV": {"about": "The edges are the highest filled and lowest empty levels on the mesh, from the vacuum over the top face. The whole slab's are often states of its untreated back, so the upper half's take only levels with a third or more of their weight above about the starting slab's middle, and can jump by 1 eV or more as a level crosses that share. They are a thin slab's, which may be surface states, and aren't the bulk's ionisation energy or electron affinity.", "edges": {"r²SCAN+rVV10": {"before": {"whole_slab": [-5.41, -4.01], "upper_half": [-5.41, -4.01]}, "after": {"whole_slab": [-6.95, -5.52], "upper_half": [-7.07, -5.52]}}, "HSE06": {"before": {"whole_slab": [-5.6, -3.83], "upper_half": [-5.6, -3.83]}, "after": {"whole_slab": [-7.24, -5.41], "upper_half": [-7.38, -5.41]}}}, "rise_of_the_vacuum_level_over_the_held_atoms'_potential": {"r²SCAN+rVV10": 1.48, "RPBE": 1.5, "rev-vdW-DF2": 1.46, "HSE06": 1.57}}, "other_structures": {"others_that_r²SCAN+rVV10_relaxed_to_within_0.01_to_0.2_eV_a_cell": 5, "some_with_other_sites_or_bonds (which needn't be the next lowest)": [{"r²SCAN+rVV10_energy_above_this_one_eV_a_cell": 0.01, "added_atoms": "6 Cl bonded to 2 In, with at least one of those over 0.6 Å above it; 5 Cl bonded to 1 In; 4 Cl bonded to 2 In; 1 Cl bonded to 1 P. Broken bonds of the surface's own: 14. New ones: 7."}, {"r²SCAN+rVV10_energy_above_this_one_eV_a_cell": 0.02, "added_atoms": "5 Cl bonded to 2 In; 4 Cl bonded to 2 In, with at least one of those over 0.6 Å above it; 3 Cl bonded to 3 In, with at least one of those over 0.6 Å above it; 2 Cl bonded to 1 In; 2 Cl bonded to 1 P. Broken bonds of the surface's own: 17. New ones: 9."}, {"r²SCAN+rVV10_energy_above_this_one_eV_a_cell": 0.82, "added_atoms": "4 Cl bonded to 2 In; 3 Cl bonded to 1 In; 3 Cl bonded to 2 In, with at least one of those over 0.6 Å above it; 3 Cl bonded to 3 In, with at least one of those over 0.6 Å above it; 1 Cl bonded to 1 In, with at least one of those over 0.6 Å above it; 1 Cl bonded to 1 P; 1 Cl bonded to 1 P, with at least one of those over 0.6 Å above it. Broken bonds of the surface's own: 18. New ones: 8."}]}, "structure": {"about": "Relaxed in r²SCAN+rVV10, in Cartesian Å, and without its 36 deepest atoms.", "cell": [[12.486, 0.0, 0.0], [0.0, 11.772, 0.0], [0.0, 0.0, 28.0]], "added": ["Cl 10.02 2.30 15.96", "Cl 5.84 3.69 15.54", "Cl 9.75 10.01 15.41", "Cl 7.11 7.35 14.12", "Cl 3.29 1.65 13.61", "Cl 12.28 0.59 13.52", "Cl 8.22 0.91 13.08", "Cl 3.76 5.78 12.91", "Cl 5.95 10.37 11.96", "Cl 2.04 10.22 11.75", "Cl 6.58 4.32 11.74", "Cl 10.43 10.15 11.72", "Cl 6.18 7.38 10.35", "Cl 2.37 7.06 10.12", "Cl 9.83 7.22 10.11", "Cl 6.51 1.36 10.02"], "others": ["In 10.11 0.39 14.66", "In 6.06 5.31 13.93", "P 0.65 3.62 11.86", "P 3.58 2.05 11.61", "P 10.90 3.42 11.60", "In 12.46 11.60 10.92", "In 4.13 11.44 10.84", "P 1.56 1.96 10.76", "In 8.71 0.07 10.76", "In 4.53 5.54 10.58", "P 12.07 5.00 10.48", "P 10.67 1.67 10.28", "P 8.37 4.58 8.67", "P 0.01 10.26 8.63", "P 8.35 10.39 8.62", "P 4.14 10.34 8.54", "In 10.38 8.84 8.46", "P 4.23 4.26 8.45", "In 2.04 2.91 8.42", "P 12.41 4.31 8.41", "In 2.10 8.85 8.38", "In 6.27 8.96 8.38", "In 10.23 2.98 8.15", "In 6.49 3.08 8.14"]}, "run_times": ["r²SCAN+rVV10 relaxation of the starting surface in our DFT code, with other functionals' single points (60 atoms): 1,436 s on 16 vCPUs (AMD EPYC 9755).", "r²SCAN+rVV10 relaxations of a gas in our DFT code, with other functionals' single points, 8 runs (1 to 4 atoms): 29 to 2,684 s each on 8 vCPUs (AMD EPYC, Intel Xeon).", "relaxations with the treatment undone, on the learned potential PET-MAD-S (1.6): 27 s on 16 vCPUs (AMD EPYC 9755).", "r²SCAN+rVV10 relaxations of the surfaces that products leave behind, in our DFT code, with other functionals' single points (59 atoms): 3,367 s on 16 vCPUs (AMD EPYC).", "HSE06 single points in our DFT code, from r²SCAN+rVV10's states (59 atoms): 3,872 s on 32 vCPUs (AMD EPYC 9755).", "basin hopping on the learned potentials PET-MAD-XS and PET-MAD-S (1.6), 4 runs (76 atoms): 1,617 to 3,157 s each on 16 vCPUs (AMD EPYC, Intel Xeon).", "random changes to structures, with no calculation: 6 s on 4 vCPUs (Intel Xeon).", "relaxations with a learned potential, and not DFT, 6 runs (76 atoms): 1 to 9 s each on one shared H100.", "r²SCAN+rVV10 relaxations of a coverage's candidates in our DFT code, with other functionals' single points, 3 runs (76 atoms): 1,378 to 9,929 s each on 16 vCPUs (AMD EPYC, AMD EPYC 9755, Intel Xeon).", "r²SCAN+rVV10 relaxations of the surfaces that products leave behind, in our DFT code, with other functionals' single points (73 atoms): 9,719 s on 32 vCPUs (Intel Xeon Platinum 8259CL).", "HSE06 single points in our DFT code, from r²SCAN+rVV10's states (76 atoms): 162 s on one H100.", "a look for atoms to remove, on the learned potential PET-MAD-S (1.6): 62 s on 32 vCPUs (AMD EPYC 9755)."]}